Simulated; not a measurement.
{"formula": "Bi2MoO6", "space_group": "Pbca", "property": "elastic stiffness", "method": {"name": "r²SCAN, from the stresses under strains of about 1% and 0.5%, extrapolated to zero strain, with the atoms relaxed, at 0 K", "program": "dft", "known_error": "In our tests of r²SCAN on semiconductors and insulators without moments, the bulk modulus was typically 6% from the measured one (167 crystals), and the shear modulus 4%, mostly too high (57). None of those tests covers the extrapolation to zero strain, which is least sure for a constant that changes much with the strain."}, "notes": ["The constants are the independent ones, in Voigt's notation, with x along a and y in the plane of a and b.", "The first three moduli are a polycrystal's, as Hill's means of Reuss's and Voigt's bounds, and they give the sound speeds and the Debye temperature. The hydrostatic bulk modulus is a single crystal's, in the limit of zero pressure. The minimum conductivity is Cahill's estimate of what vibrations alone would carry in the same solid fully disordered, at high temperature, and isn't the crystal's.", "An elastically stable crystal can still have unstable vibrations.", "The values leave out spin–orbit coupling."], "caution": "The crystal's structure or ground state is in some doubt; see the notes after the results.", "structure": {"cell": {"a": 5.366, "b": 5.353, "c": 16.778}, "sites": [["Bi", "8c", 0.0207, 0.0619, 0.3272], ["Mo", "4a", 0, 0, 0], ["O", "8c", 0.0707, 0.5028, 0.3905], ["O", "8c", 0.2126, 0.7185, 0.0166], ["O", "8c", 0.2418, 0.705, 0.7503]], "relaxed_in": "r²SCAN", "starting_structure": "a calculated one from the Alexandria database"}, "values": {"bulk_modulus_GPa": 51.4, "shear_modulus_GPa": 61.5, "young_modulus_GPa": 132, "poisson_ratio": 0.07, "elastically_stable": true, "elastic_constants_GPa": {"C11": 168, "C12": 2.5, "C13": 28.5, "C22": 143, "C23": 2.3, "C33": 97.0, "C44": 33.4, "C55": 74.3, "C66": 99.7}, "density_g_per_cm3": 8.41, "hydrostatic_bulk_modulus_GPa": 50.0, "bulk_modulus_bounds_GPa": [50.0, 52.7], "shear_modulus_bounds_GPa": [56.6, 66.5], "universal_anisotropy_index": 0.93, "bulk_over_shear_modulus": 0.84, "young_moduli_along_x_y_z_GPa": [160, 143, 92.1], "linear_compressibilities_along_x_y_z_per_TPa": [4.34, 6.78, 8.87], "longitudinal_sound_speed_km_per_s": 3.98, "transverse_sound_speed_km_per_s": 2.71, "mean_sound_speed_km_per_s": 2.95, "debye_temperature_K": 370, "minimum_lattice_thermal_conductivity_W_per_m_K": 0.93}, "measured": ["Measured on (BiO)2MoO4 (koechlinite, Pca21): density 8.29 g/cm³ (calculated from X-ray cell).", "Measured on Bi2MoO6 (γ, koechlinite, Pca21): density 8.26 g/cm³ (pycnometry).", "Measured on Bi2MoO6 (koechlinite, Pca21): density 8.281 g/cm³ (X-ray density)."], "ground_state": {"method": "r²SCAN", "program": "dft", "energy_above_hull_meV_per_atom": 56, "magnetic_order": "none"}, "notes_on_the_results": {"notes": ["The extrapolation takes each constant to change with the square of the strain. For its size, C₄₄ changes most: it is 30.2 GPa under strains of about 1%, and 32.6 under 0.5%.", "The strained cells that give the constants were run in two builds: those of 1% in the DFT code and those of 0.5% in the DFT code.", "The remaining notes are on the crystal's structure and ground state.", "The crystal lies 56 meV per atom above another structure of this formula, a measured one (COD 9011351) in space group Pca2_1.", "The ground state's band edges weren't searched for again with spin–orbit coupling, so its gap with that may be too wide.", "In r²SCAN, a gap as narrow as this crystal's is often half the real one, or less."]}, "run_times": {"this_property": ["r²SCAN relaxation in a fixed cell for the elastic constants, 7 runs (36 atoms, 120 k-points): from 61 s (3 steps) to 99 s (7 steps) on 16 vCPUs, summing to 9.6 min.", "r²SCAN single point for the elastic constants (36 atoms, 120 k-points): 15 s on 16 vCPUs (AMD EPYC).", "r²SCAN relaxation in a fixed cell for the elastic constants, 6 runs (36 atoms, 120 k-points): from 2.5 min (6 steps) to 5.7 min (7 steps) on 16 vCPUs (Intel Xeon), summing to 25 min.", "r²SCAN relaxation in a fixed cell for the elastic constants (36 atoms, 120 k-points, 3 steps): 5.1 min on 4 vCPUs (Intel Xeon).", "Together these used 9.6 vCPU-hours."]}}